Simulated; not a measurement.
{"formula": "Sr(BrO3)2·H2O", "space_group": "C2/c", "property": "elastic stiffness", "method": {"name": "r²SCAN, from the stresses under small strains with the atoms relaxed, at 0 K", "program": "dft", "known_error": "In our tests of r²SCAN on semiconductors and insulators without moments, the bulk modulus was typically 6% from the measured one (167 crystals), and the shear modulus 4%, mostly too high (57)."}, "notes": ["The remaining notes are on the crystal's structure and ground state.", "The gap in r²SCAN is typically 20 to 30% too narrow, by our tests."], "caution": "Some of these results are doubtful; see the notes after them.", "structure": {"cell": {"a": 12.748, "b": 7.612, "c": 8.877, "beta": 132.76}, "sites": [["Sr", "4e", 0, 0.1512, 0.25], ["H", "8f", 0.0331, 0.2511, 0.8645], ["Br", "8f", 0.1931, 0.4748, 0.6978], ["O", "4e", 0, 0.8224, 0.25], ["O", "8f", 0.0953, 0.3407, 0.1051], ["O", "8f", 0.1415, 0.0456, 0.6217], ["O", "8f", 0.1893, 0.4121, 0.5143]], "relaxed_in": "r²SCAN", "starting_structure": "a calculated one from the Materials Project"}, "values": {"bulk_modulus_GPa": null, "shear_modulus_GPa": null, "young_modulus_GPa": null, "poisson_ratio": null, "elastically_stable": null, "elastic_constants_GPa": null, "density_g_per_cm3": 3.8}, "measured": ["Measured: density 3.773 g/cm³."], "ground_state": {"method": "r²SCAN", "program": "dft", "energy_above_hull_meV_per_atom": 89, "magnetic_order": "none"}, "notes_on_the_results": {"notes": ["A strain of about 1% moves atoms by up to 0.18 Å, too far for the stresses to be taken as linear in it, so there are no reliable elastic constants. The crystal is very soft along that motion, or unstable. Atoms of the site O1, counting that element's sites in the structure's order, move furthest, one of them roughly along [101], under the strain ε₅ = +1.5%, ε₆ = −1.5% (x along a and y in the plane of a and b).", "A linear fit to the stresses all the same gives, in GPa, C₁₁ = 49.0, C₁₂ = 22.5, C₁₃ = 31.0, C₂₂ = 56.5, C₂₃ = 25.6, C₃₃ = 94.7, C₄₄ = 20.6, C₅₅ = 17.5, C₆₆ = −1.6, C₁₅ = 3.1, C₂₅ = −4.2, C₃₅ = 2.8, C₄₆ = 1.1 (atoms relaxed under strains of about 1%, x along a and y in the plane of a and b). By those the crystal would be mechanically unstable, but such a fit can't show that it is. These numbers may be far off, and don't count as results."]}, "run_times": {"this_property": ["r²SCAN relaxation in a fixed cell for the elastic constants, 8 runs (24 atoms, 4×4×4 k-mesh): from 15 s (7 steps) to 48 s (10 steps) on 16 vCPUs (AMD EPYC), summing to 3.9 min."]}}